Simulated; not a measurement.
{"formula": "Ba5Gd8Zn4O21", "space_group": "I4/m", "property": "altermagnetism and spin splitting", "method": {"name": "r²SCAN", "program": "dft", "known_error": "Its classing of a given order agreed with a second analysis for all 137 antiferromagnets in our tests, so it is as sure as the calculated order and structure."}, "notes": ["These values belong to the calculated collinear order, which may well not be the real one, and another order would have others.", "The remaining notes are on the crystal's structure and ground state.", "The gap in r²SCAN is typically 20 to 30% too narrow, by our tests.", "r²SCAN can choose the wrong magnetic order, or give one to a crystal that really has none."], "caution": "The crystal's structure or ground state is in some doubt; see the notes after the results.", "values": {"is_altermagnet": false, "largest_spin_moment_within_a_sphere_μB": 6.86, "best_other_order_less_best_altermagnet_meV_per_magnetic_atom": -0.1}, "structure": {"cell": {"a": 13.901, "c": 5.763}, "sites": [["Ba", "2a", 0, 0, 0], ["Ba", "8h", 0.1383, 0.4663, 0], ["Gd", "8h", 0.167, 0.7525, 0], ["Gd", "8h", 0.3566, 0.5886, 0], ["Zn", "8h", 0.041, 0.2525, 0], ["O", "2b", 0, 0, 0.5], ["O", "8h", 0.0342, 0.6268, 0], ["O", "16i", 0.0465, 0.8214, 0.2474], ["O", "16i", 0.1467, 0.2599, 0.2446]], "relaxed_in": "r²SCAN", "starting_structure": "a measured one from the Crystallography Open Database"}, "ground_state": {"method": "r²SCAN", "program": "dft", "energy_above_hull_meV_per_atom": 0, "magnetic_order": "antiferromagnetic", "kind_of_order_is_decided_in_this_method": false}, "notes_on_the_results": {"notes": ["In the calculated order, spins are opposed in half of the Gd2–Gd2 pairs at 3.31 Å and in none of the Gd1–Gd2 pairs at 3.48 Å. An element's sites are numbered as they come in the structure. The real crystal's pattern can be another.", "It isn't an altermagnet, since an inversion takes one spin's atoms to the other's, which makes the two spins' bands the same at every k-point. Of the orders that were searched, the best altermagnet lies within 0.5 meV per Gd of it, which is too close to rank.", "The remaining notes are on the crystal's structure and ground state.", "The magnetic order is undecided, since the lowest states are too close to rank with confidence."]}}